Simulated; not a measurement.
{"formula": "SrSiO3", "space_group": "C2/c", "property": "electronic permittivity and Born charges", "method": {"name": "HSE06 perturbation theory, with the ions held, on the structure from r²SCAN", "program": "dft", "known_error": "In our tests of HSE06 on 19 crystals without moments, the electronic permittivity was typically 2% from the measured one, and at worst 35% too low."}, "notes": ["The indices and the reflectance, at normal incidence, hold well below the gap and above the vibrations, and the polarisability is by Clausius and Mossotti's relation. A single permittivity is a mean over directions, and the single index and the reflectance follow from the mean electronic permittivity. The principal indices are listed lowest first, and the birefringence is their spread.", "Tensors have x along a and y in the plane of a and b, and a Born tensor is that of the atom at its site's listed position, with a row for each direction of the field. An element's sites are numbered in the structure's order.", "The structure's stability wasn't tested in HSE06.", "The remaining notes are on the crystal's structure and ground state.", "The gap in r²SCAN is typically 20 to 30% too narrow, by our tests."], "values": {"electronic_permittivity": 2.56, "refractive_index": 1.6, "principal_refractive_indices": [1.588, 1.59, 1.624], "birefringence": 0.036, "reflectance_below_the_gap": 0.053, "electronic_polarisability_Å3_per_formula_unit": 6.09, "electronic_permittivity_tensor": [[2.53, 0, 0], [0, 2.52, 0], [0, 0, 2.64]], "born_charges_e": [{"site": "Sr1", "mean": 2.44, "tensor": [[2.58, -0.23, 0.13], [-0.23, 2.29, -0.07], [0.04, -0.01, 2.46]]}, {"site": "Sr2", "mean": 2.44, "tensor": [[2.36, -0.11, -0.04], [-0.11, 2.5, -0.03], [0, -0.01, 2.47]]}, {"site": "Si1", "mean": 2.93, "tensor": [[2.66, 0, 0], [0, 2.95, 0], [0, 0, 3.16]]}, {"site": "Si2", "mean": 2.93, "tensor": [[2.88, -0.12, -0.01], [-0.12, 2.73, 0], [-0.02, 0, 3.18]]}, {"site": "O1", "mean": -1.8, "tensor": [[-2.61, 0, 0.03], [0, -1.26, 0], [0.03, 0, -1.53]]}, {"site": "O2", "mean": -1.78, "tensor": [[-1.44, 0.01, -0.02], [0, -1.88, 0.48], [-0.02, 0.39, -2.03]]}, {"site": "O3", "mean": -1.8, "tensor": [[-1.6, -0.58, 0.01], [-0.58, -2.27, 0.01], [0.01, 0.01, -1.53]]}, {"site": "O4", "mean": -1.78, "tensor": [[-1.74, 0.19, 0.41], [0.19, -1.53, -0.24], [0.33, -0.2, -2.08]]}, {"site": "O5", "mean": -1.79, "tensor": [[-1.78, 0.2, -0.43], [0.19, -1.54, 0.25], [-0.35, 0.2, -2.05]]}]}, "measured": ["Measured: refractive index 1.634 (at 656 nm, greatest principal value, immersion method).", "Measured: refractive index 1.599 (at 589 nm, least principal value).", "Measured: refractive index 1.637 (at 589 nm, along c)."], "structure": {"cell": {"a": 12.347, "b": 7.153, "c": 10.89, "beta": 111.61}, "sites": [["Sr", "4c", 0.25, 0.25, 0], ["Sr", "8f", 0.0868, 0.2404, 0.4991], ["Si", "4e", 0, 0.8315, 0.25], ["Si", "8f", 0.1239, 0.4579, 0.2462], ["O", "4e", 0, 0.3686, 0.25], ["O", "8f", 0.0472, 0.0655, 0.8893], ["O", "8f", 0.1067, 0.3105, 0.7482], ["O", "8f", 0.127, 0.4079, 0.1049], ["O", "8f", 0.2224, 0.4058, 0.3846]], "relaxed_in": "r²SCAN", "starting_structure": "a measured one from the Crystallography Open Database"}, "ground_state": {"method": "r²SCAN", "program": "dft", "energy_above_hull_meV_per_atom": 0, "magnetic_order": "none"}, "run_times": {"this_property": ["HSE06 single point (30 atoms, 9 k-points): 74 s on 16 vCPUs (Intel Xeon).", "HSE06 DFPT permittivity and Born charges with their ground state (30 atoms, 9 k-points): 8.1 min on 16 vCPUs (Intel Xeon).", "Together these used 2.5 vCPU-hours."]}}